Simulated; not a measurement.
{"series": "Ions by the loss of Cl from RuClₙ(NH2), in the gas", "what_changes": "the number of Cl ligands, n", "about": "These values are gathered from the members' own records, and the series may have further members that aren't given here. A pair of members is compared in the methods that have both. The methods disagree on it if two put it in opposite orders, each by more than any stated margin, and it's otherwise too close to tell if one is within that margin. Signs are counted likewise. A percentage is null where the mean size is within the margin. Agreement between methods doesn't show that they're right.", "quantities": [{"quantity": "the threshold at 0 K of dissociative attachment, with the electron on what is lost, in eV", "methods_and_checks": ["A threshold is the least energy that an electron has to bring for the parts at rest, with no barrier or resonance calculated, and a negative one means that the step gives out energy. Single points in PySCF, in a triple-zeta basis with diffuse functions (quadruple zeta for CCSD(T)), on ωB97X-D3(BJ) structures, with a shared spin–orbit shift and, unless the value is vertical, zero-point energy. A member may never have been made. Each ion has the lowest form that any start reached. Other isomers weren't searched for, and may lie lower. Thresholds of attachment aren't checked against measurements."], "members": [{"member": "e⁻ + RuCl(NH2) → Ru(NH2) + Cl⁻", "ωB97M-V": 0.45, "PBE0-D3(BJ)": 0.61, "r²SCAN-D4": 0.69, "B2GP-PLYP-D3(BJ)": 0.57, "CCSD(T)": 0.66}, {"member": "e⁻ + RuCl2(NH2) → RuCl(NH2) + Cl⁻", "ωB97M-V": -0.51, "PBE0-D3(BJ)": -0.4, "r²SCAN-D4": -0.25, "B2GP-PLYP-D3(BJ)": -0.33, "CCSD(T)": -0.46}, {"member": "e⁻ + RuCl3(NH2) → RuCl2(NH2) + Cl⁻", "ωB97M-V": -1.01, "PBE0-D3(BJ)": -0.86, "r²SCAN-D4": -0.67, "B2GP-PLYP-D3(BJ)": -0.72, "CCSD(T)": -0.84}], "agreement": {"margin": 0.05, "all methods": {"on_each_member's_sign": {"agree": 3, "disagree": 0}, "on_each_pair's_order": {"agree": 3, "disagree": 0}}, "PBE0-D3(BJ) against ωB97M-V": {"on_each_member's_sign": {"agree": 3, "disagree": 0}, "on_each_pair's_order": {"agree": 3, "disagree": 0}, "mean_difference": 0.14, "mean_absolute_difference_as_percent_of_the_mean_size": 21.3, "mean_absolute_difference_in_changes_between_members_as_percent_of_their_mean_size": 3.4}, "r²SCAN-D4 against ωB97M-V": {"on_each_member's_sign": {"agree": 3, "disagree": 0}, "on_each_pair's_order": {"agree": 3, "disagree": 0}, "mean_difference": 0.28, "mean_absolute_difference_as_percent_of_the_mean_size": 42.6, "mean_absolute_difference_in_changes_between_members_as_percent_of_their_mean_size": 6.8}, "B2GP-PLYP-D3(BJ) against ωB97M-V": {"on_each_member's_sign": {"agree": 3, "disagree": 0}, "on_each_pair's_order": {"agree": 3, "disagree": 0}, "mean_difference": 0.197, "mean_absolute_difference_as_percent_of_the_mean_size": 29.9, "mean_absolute_difference_in_changes_between_members_as_percent_of_their_mean_size": 11.6}, "CCSD(T) against ωB97M-V": {"on_each_member's_sign": {"agree": 3, "disagree": 0}, "on_each_pair's_order": {"agree": 3, "disagree": 0}, "mean_difference": 0.143, "mean_absolute_difference_as_percent_of_the_mean_size": 21.8, "mean_absolute_difference_in_changes_between_members_as_percent_of_their_mean_size": 11.0}}}, {"quantity": "the threshold at 0 K of dissociative ionisation, in eV", "methods_and_checks": ["A threshold is the least energy that an electron has to bring for the parts at rest, with no barrier or resonance calculated, and a negative one means that the step gives out energy. Single points in PySCF, in a triple-zeta basis with diffuse functions (quadruple zeta for CCSD(T)), on ωB97X-D3(BJ) structures, with a shared spin–orbit shift and, unless the value is vertical, zero-point energy. A member may never have been made. Each ion has the lowest form that any start reached. Other isomers weren't searched for, and may lie lower. The check that follows covers only the members that are marked as within it. On 16 measured thresholds of dissociative ionisation (of halomethanes, three hydrides and three carbonyls), ωB97M-V is off by a mean of 0.25 eV (2.1%), which passes the limit of 3% that was set beforehand, as do its trends."], "members": [{"member": "e⁻ + RuCl(NH2) → Ru(NH2)⁺ + Cl + 2 e⁻", "ωB97M-V": 11.34, "PBE0-D3(BJ)": 11.38, "r²SCAN-D4": 11.52, "B2GP-PLYP-D3(BJ)": 11.33, "CCSD(T)": 11.45}, {"member": "e⁻ + RuCl2(NH2) → RuCl(NH2)⁺ + Cl + 2 e⁻", "ωB97M-V": 11.6, "PBE0-D3(BJ)": 11.51, "r²SCAN-D4": 11.56, "B2GP-PLYP-D3(BJ)": 11.72, "CCSD(T)": 11.52}, {"member": "e⁻ + RuCl3(NH2) → RuCl2(NH2)⁺ + Cl + 2 e⁻", "note": "In the reference determinant of B2GP-PLYP-D3(BJ), RuCl2(NH2)⁺ is a mixture of spins (⟨S²⟩ is 2.30, against 2.00 for a pure triplet), which makes B2GP-PLYP-D3(BJ) less sure.", "ωB97M-V": 11.33, "PBE0-D3(BJ)": 11.14, "r²SCAN-D4": 11.14, "B2GP-PLYP-D3(BJ)": 11.5, "CCSD(T)": 11.26}], "agreement": {"margin": 0.05, "all methods": {"on_each_member's_sign": {"agree": 3, "disagree": 0}, "on_each_pair's_order": {"agree": 1, "disagree": 1, "too_close_to_tell": 1}}, "PBE0-D3(BJ) against ωB97M-V": {"on_each_member's_sign": {"agree": 3, "disagree": 0}, "on_each_pair's_order": {"agree": 2, "disagree": 0, "too_close_to_tell": 1}, "mean_difference": -0.08, "mean_absolute_difference_as_percent_of_the_mean_size": 0.9, "mean_absolute_difference_in_changes_between_members_as_percent_of_their_mean_size": 85.2}, "r²SCAN-D4 against ωB97M-V": {"on_each_member's_sign": {"agree": 3, "disagree": 0}, "on_each_pair's_order": {"agree": 1, "disagree": 0, "too_close_to_tell": 2}, "mean_difference": -0.0167, "mean_absolute_difference_as_percent_of_the_mean_size": 1.2, "mean_absolute_difference_in_changes_between_members_as_percent_of_their_mean_size": 137.0}, "B2GP-PLYP-D3(BJ) against ωB97M-V": {"on_each_member's_sign": {"agree": 3, "disagree": 0}, "on_each_pair's_order": {"agree": 2, "disagree": 0, "too_close_to_tell": 1}, "mean_difference": 0.0933, "mean_absolute_difference_as_percent_of_the_mean_size": 0.9, "mean_absolute_difference_in_changes_between_members_as_percent_of_their_mean_size": 66.7}, "CCSD(T) against ωB97M-V": {"on_each_member's_sign": {"agree": 3, "disagree": 0}, "on_each_pair's_order": {"agree": 2, "disagree": 0, "too_close_to_tell": 1}, "mean_difference": -0.0133, "mean_absolute_difference_as_percent_of_the_mean_size": 0.8, "mean_absolute_difference_in_changes_between_members_as_percent_of_their_mean_size": 70.4}}}, {"quantity": "the threshold at 0 K of dissociative attachment, with the electron on what remains, in eV", "methods_and_checks": ["A threshold is the least energy that an electron has to bring for the parts at rest, with no barrier or resonance calculated, and a negative one means that the step gives out energy. Single points in PySCF, in a triple-zeta basis with diffuse functions (quadruple zeta for CCSD(T)), on ωB97X-D3(BJ) structures, with a shared spin–orbit shift and, unless the value is vertical, zero-point energy. A member may never have been made. Each ion has the lowest form that any start reached. Other isomers weren't searched for, and may lie lower. Thresholds of attachment aren't checked against measurements."], "members": [{"member": "e⁻ + RuCl(NH2) → Ru(NH2)⁻ + Cl", "note": "The methods disagree on the spin of Ru(NH2)⁻: the quintet is lower in B2GP-PLYP-D3(BJ), by up to 0.04 eV. The relaxed Ru(NH2)⁻ is taken as the triplet in every method. In ωB97M-V, Ru(NH2)⁻ is a mixture of spins (⟨S²⟩ is 2.43, against 2.00 for a pure triplet), and no energy is corrected for that.", "ωB97M-V": 3.3, "PBE0-D3(BJ)": 3.42, "r²SCAN-D4": 3.43, "B2GP-PLYP-D3(BJ)": 3.39, "CCSD(T)": 3.27}, {"member": "e⁻ + RuCl2(NH2) → RuCl(NH2)⁻ + Cl", "ωB97M-V": 1.13, "PBE0-D3(BJ)": 1.41, "r²SCAN-D4": 1.57, "B2GP-PLYP-D3(BJ)": 1.26, "CCSD(T)": 1.11}, {"member": "e⁻ + RuCl3(NH2) → RuCl2(NH2)⁻ + Cl", "ωB97M-V": -0.09, "PBE0-D3(BJ)": 0.23, "r²SCAN-D4": 0.54, "B2GP-PLYP-D3(BJ)": 0.35, "CCSD(T)": 0.12}], "agreement": {"margin": 0.05, "all methods": {"on_each_member's_sign": {"agree": 2, "disagree": 1}, "on_each_pair's_order": {"agree": 3, "disagree": 0}}, "PBE0-D3(BJ) against ωB97M-V": {"on_each_member's_sign": {"agree": 2, "disagree": 1}, "on_each_pair's_order": {"agree": 3, "disagree": 0}, "mean_difference": 0.24, "mean_absolute_difference_as_percent_of_the_mean_size": 15.9, "mean_absolute_difference_in_changes_between_members_as_percent_of_their_mean_size": 5.9}, "r²SCAN-D4 against ωB97M-V": {"on_each_member's_sign": {"agree": 2, "disagree": 1}, "on_each_pair's_order": {"agree": 3, "disagree": 0}, "mean_difference": 0.4, "mean_absolute_difference_as_percent_of_the_mean_size": 26.5, "mean_absolute_difference_in_changes_between_members_as_percent_of_their_mean_size": 14.7}, "B2GP-PLYP-D3(BJ) against ωB97M-V": {"on_each_member's_sign": {"agree": 2, "disagree": 1}, "on_each_pair's_order": {"agree": 3, "disagree": 0}, "mean_difference": 0.22, "mean_absolute_difference_as_percent_of_the_mean_size": 14.6, "mean_absolute_difference_in_changes_between_members_as_percent_of_their_mean_size": 10.3}, "CCSD(T) against ωB97M-V": {"on_each_member's_sign": {"agree": 2, "disagree": 1}, "on_each_pair's_order": {"agree": 3, "disagree": 0}, "mean_difference": 0.0533, "mean_absolute_difference_as_percent_of_the_mean_size": 5.8, "mean_absolute_difference_in_changes_between_members_as_percent_of_their_mean_size": 7.1}}}]}